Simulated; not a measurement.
{"formula": "NdAlO3", "space_group": "R-3c", "property": "the electronic and static permittivities, Born charges and optical vibrations at Γ", "method": {"name": "the dielectric response, starting from the crystal as relaxed in HSE06", "program": "our DFT code", "run_in": "HSE06", "as_run": ["Our DFT code calculated the response to a field and the vibrations at Γ by perturbation theory in HSE06, for the relaxed crystal."], "by_quantity": ["birefringence: HSE06, of the electrons alone, at long wavelengths; in size", "refractive index: HSE06, of the electrons alone, at long wavelengths"], "in_general": "Perturbation theory gives the electronic permittivity and, except in most magnets, the Born charges. Where it can't take the ground state's functional, another stands in. Harmonic vibrations give the ions' part. Against measurements, r²SCAN's electronic permittivity was typically 5% off (HSE06's 2%), at worst 31% high or 66% low, and the top frequency 3%. Across 120 crystals, r²SCAN's static permittivity was typically 4% off below 20, and 21% above. Our DFT code gives the electrons' response and force constants. A repeat uses VASP. Our own scripts take slopes where runs give only forces or Berry phases, impose symmetry and sum rules, find the modes, and apply Gonze and Lee's formulas.", "caveats": ["Our PAW files hold the 4f electrons of Nd in the core, as those of a trivalent ion, so its 4f moments and levels are left out unless a method treats that shell by name."]}, "notes": ["Our DFT code calculated the response to a field and the vibrations at Γ by perturbation theory in HSE06, for the relaxed crystal."], "values": {"electronic_permittivity": 4.07, "static_permittivity": 23.9, "refractive_index": 2.016, "birefringence": 0.027, "lowest_optical_vibration_at_Γ_in_cm⁻¹": 52, "highest_vibration_at_Γ_without_the_longitudinal_shift_in_cm⁻¹": 778, "highest_vibration_at_Γ_with_the_longitudinal_shift_in_cm⁻¹": 778}, "structure": {"cell": {"a": 5.328, "c": 12.883}, "sites": [["Nd", "6a", 0, 0, 0.25], ["Al", "6b", 0, 0, 0], ["O", "18e", 0.4492, 0, 0.25]], "relaxed_in": "HSE06", "starting_structure": "a calculated one from the Materials Project"}, "notes_on_the_results": {"notes": ["Electronic permittivity ε∞, with the ions held: 4.10 in the plane of a and b and 3.99 along c, with a mean of 4.07. Well below the gap and above the vibrations, the mean gives a refractive index of 2.016, and the birefringence is 0.027, with the lower index for a field along c.", "Born charges in e, as means over directions: Nd +4.17, Al +2.96, O −2.38.", "Static permittivity, with the ions free and the cell held: 19.5 in the plane of a and b and 32.6 along c, with a mean of 23.9. Of the 19.8 that the ions add to the mean, 8.24 comes from the vibration at 143 cm⁻¹ (kinetic energy 55% O, 33% Nd and 12% Al), 6.90 from that at 199 cm⁻¹ (54% O, 31% Nd and 15% Al) and 3.09 from that at 439 cm⁻¹ (61% Al and 39% O). The polar vibrations' mean frequency, weighted by what each adds and taken over inverse squares, is 182 cm⁻¹.", "Optical vibrations at Γ, without the longitudinal shift, run from 52 to 778 cm⁻¹, and number 27. The lowest one's kinetic energy is 82% O and 18% Nd, and the highest one's 100% O. With the field that a long polar wave brings, the polar vibrations reach 759 cm⁻¹ at most, so the highest frequency is still the 778 of one that isn't polar."]}, "run_times": {"this_calculation": ["Our DFT code, HSE06 DFPT Γ-point phonons with their ground state (10 atoms, 108 k-points): 4.8 min on 16 vCPUs (AMD EPYC).", "Our DFT code, HSE06 single point (10 atoms, 3×3×3 k-mesh): 12 s on 16 vCPUs (AMD EPYC).", "Our DFT code, HSE06 DFPT permittivity and Born charges with their ground state (10 atoms, 3×3×3 k-mesh, 4×4×4 k-mesh for the field's response in a reduced basis, 3×3×3 k-mesh for the exact exchange in that response): 4.4 min on 16 vCPUs (AMD EPYC).", "Together these used 2.5 vCPU-hours."]}}